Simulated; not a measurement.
{"formula": "SnO2", "space_group": "Pbcn", "property": "point defect", "of": {"defect": "interstitial Li"}, "method": {"name": "HSE06 supercell at one k-point, with the atoms held where r²SCAN left them after a search in PBEsol, and corrected for its size", "program": "VASP 6.6.1, with our DFT code for the band gap and the permittivities, and pydefect 0.10.1 for the correction"}, "notes": ["Charges from +1 to −1 were calculated, in a supercell of 96 atoms whose images lie 11.1 Å apart. There, at one mean-value k-point, away from Γ, VASP relaxed eight defect structures with PBEsol, and then, with r²SCAN, the best at each charge that the defect held. A relaxation stops, often at its first step in the second functional, once it is predicted to gain under 4 meV more in the first or 8 meV in the second, and that gain is counted. One that runs out of steps may have up to 50 meV left. The size correction (after Kumagai and Oba) uses a static permittivity of 11.4 to 12.0 by axis.", "Only the nearest neighbours are listed, so longer bonds may be left out.", "The remaining notes are on the crystal's structure and ground state.", "The gap of an oxide of Zn, Cd, In or tetravalent Sn in r²SCAN is often half the real one."], "caution": "Some of these results are doubtful; see the notes after them.", "structure": {"cell": {"a": 4.731, "b": 5.745, "c": 5.239}, "sites": [["Sn", "4c", 0, 0.1651, 0.25], ["O", "8d", 0.2298, 0.1077, 0.5789]], "relaxed_in": "r²SCAN", "starting_structure": "a calculated one from the Open Quantum Materials Database"}, "values": {"host_band_gap_eV": 3.13, "stable_charges": [1, 0], "transition_levels": [{"charges": "+1/0", "above_valence_band_eV": 3.11, "below_conduction_band_eV": 0.02, "kind": "shallow donor"}]}, "ground_state": {"method": "r²SCAN", "program": "our DFT code", "energy_above_hull_meV_per_atom": 17, "magnetic_order": "none"}, "notes_on_the_results": {"notes": ["VASP then ran HSE06 on two of the defect's structures and on the perfect cell, with the atoms held. Those are the states that were stable in r²SCAN or might become so, and the hybrid hasn't tested any other charge. The valence-band top is the perfect cell's highest level, moved by r²SCAN's step from its k-point to the true top, and the gap of 3.1 eV is HSE06's by our DFT code. These values leave out spin–orbit coupling, which hardly changes the ground state's gap.", "As the Fermi level rises through the gap, the defect's charge goes from +1 to 0. (+1/0) is shallow: no deeper state of its electron was found, and a hydrogen-like model with a calculated band mass of 0.21 free-electron masses binds it by roughly 0.022 eV. No negative state was found to be stable in the gap.", "Counting from the valence-band top, the study from r²SCAN's energies, in the same gap, has (+1/0) shallow, about 0.022 eV from the conduction-band bottom by a hydrogen-like model.", "At a charge of +1, it has 6 O at 1.98 to 2.09 Å.", "In HSE06 some of the charge is in a band at a charge of 0, so that state is left out.", "These further numbers aren't settled. A state at a charge of 0 isn't counted, since some of the charge is in a band. If it is counted, then by HSE06's own states, at +1 and 0, (+1/0) lies 0.50 eV inside the conduction band. The energy of so spread an electron depends on the cell. At its one k-point, the perfect crystal's lowest empty level lies 0.79 eV above the conduction-band bottom, and the electron gains up to 0.11 eV by exchange with itself.", "A shallow level's depth isn't the hybrid's own, since the model takes its mass and permittivity from the study in r²SCAN. HSE06 often makes so wide a gap too narrow, by a few tenths of an eV or, in the widest, by over 2 eV, so levels may lie further from one edge or both than is given, and one just inside the true gap may be missed.", "The remaining notes are on the crystal's structure and ground state.", "The crystal lies 17 meV per atom above another structure of this formula, one from the Materials Project in space group P4_2/mnm."], "on_the_method": {"known_error": "This sort of defect wasn't checked systematically, but donors' levels deeper than 0.1 eV were 0.3 eV from measured ones on average, and anion vacancies' 0.5 eV."}}, "run_times": {"this_property": ["Our DFT code, r²SCAN single point (12 atoms, 72 k-points): 7 s on 4 vCPUs (Intel Xeon Platinum 8488C).", "Our DFT code, HSE06 single point with band energies (12 atoms, 64 k-points, bands at 2 k-points): 21 s on 16 vCPUs (Intel Xeon 6975P-C).", "Our DFT code, r²SCAN single point with band energies (12 atoms, 128 k-points, bands at 4 k-points): 5 s on 4 vCPUs (AMD EPYC).", "Our DFT code, r²SCAN DFPT Γ-point phonons, permittivity and Born charges with their ground state (12 atoms, 120 k-points, further k-points of its own for the field's response): 2.6 min on 4 vCPUs (Intel Xeon 6975P-C).", "pydefect, finite-size charge corrections, 9 runs: 2 to 3 s each on 4 vCPUs (Intel Xeon), summing to 20 s.", "Its runs, timed or not, include those on the perfect crystal, and the semilocal search for the defect's structures."]}}